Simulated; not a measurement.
{"formula": "Ca6MgIn5", "space_group": "Cmmm", "property": "electric field gradients and quadrupole couplings", "method": {"name": "r²SCAN", "program": "dft", "known_error": "In our tests on 74 crystals, 83 quadrupole couplings of various elements lay typically 10% from the measured ones, and within 25% four times in five, though small ones can be far off."}, "notes": ["The gradients are for atoms at rest. Vzz is the tensor's principal value of largest size. A coupling is the size of eQVzz/h, for the isotope's tabulated quadrupole moment Q (Stone, IAEA, INDC(NDS)-0833, 2021). A site's number counts its element's sites in the structure's order.", "Spin–orbit coupling is left out, which can move the gradients at and beside In. In our tests it moved some heavy elements' by next to nothing, and Bi's in Bi₂Se₃ by over half."], "caution": "Some of these results are doubtful; see the notes after them.", "values": {"sites": {"Ca1": {"Vzz_1e21_V_per_m2": 0.23, "asymmetry": 0.76, "isotope": "43Ca", "quadrupole_coupling_size_MHz": 0.225, "highest_NQR_line_MHz": 0.045}, "Ca2": {"Vzz_1e21_V_per_m2": -0.24, "asymmetry": 0.11, "isotope": "43Ca", "quadrupole_coupling_size_MHz": 0.235, "highest_NQR_line_MHz": 0.05}, "Mg": {"Vzz_1e21_V_per_m2": 0.33, "asymmetry": 0.33, "isotope": "25Mg", "quadrupole_coupling_size_MHz": 1.61, "highest_NQR_line_MHz": 0.473}, "In1": {"Vzz_1e21_V_per_m2": -6.92, "asymmetry": 0.18, "Vzz_axis": "along c", "isotope": "115In", "quadrupole_coupling_size_MHz": 129, "highest_NQR_line_MHz": 21.5}, "In2": {"Vzz_1e21_V_per_m2": 4.17, "asymmetry": 0.74, "Vzz_axis": "along c", "isotope": "115In", "quadrupole_coupling_size_MHz": 77.9, "highest_NQR_line_MHz": 12.4}, "In3": {"Vzz_1e21_V_per_m2": 0.82, "asymmetry": 0.78, "Vzz_axis": "along c", "isotope": "115In", "quadrupole_coupling_size_MHz": 15.3, "highest_NQR_line_MHz": 2.41}}}, "structure": {"cell": {"a": 5.466, "b": 16.451, "c": 7.618}, "sites": [["Ca", "4k", 0, 0, 0.2572], ["Ca", "8n", 0, 0.3302, 0.2495], ["Mg", "2b", 0.5, 0, 0], ["In", "2c", 0.5, 0, 0.5], ["In", "4i", 0, 0.1579, 0], ["In", "4j", 0, 0.1659, 0.5]], "relaxed_in": "r²SCAN", "starting_structure": "a calculated one from the Alexandria database"}, "ground_state": {"method": "r²SCAN", "program": "dft", "energy_above_hull_meV_per_atom": 4, "magnetic_order": "none"}, "notes_on_the_results": {"notes": ["At In3, a coarser mesh of k-points changes the gradient by 10%.", "By Löwdin's projections, In1's p orbital along the axis of Vzz holds 1.06 electrons, and the two across it 0.78 each on average; In2's p orbital along the axis of Vzz holds 0.77 electrons, and the two across it 0.93 each on average; In3's p orbital along the axis of Vzz holds 0.78 electrons, and the two across it 0.80 each on average. These counts move charge from anions to cations, so they compare only between sites with like neighbours, and to about 0.03 electron. In our tests such counts followed large changes of a gradient, but not always those of about 10%.", "At Ca1, Ca2 and Mg, a coarser mesh of k-points may change the gradient by up to a quarter, or by 0.04 × 10²¹ V/m² where it is small."]}, "run_times": {"this_property": ["r²SCAN single point with electric field gradients, 2 runs (12 atoms): 10 s (270 k-points) and 14 s (540 k-points) on 16 vCPUs (AMD EPYC).", "r²SCAN single point (12 atoms, 270 k-points): 14 s on 16 vCPUs (AMD EPYC).", "Together these used 10 vCPU-minutes."]}}